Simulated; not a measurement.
{"formula": "TaPd5Au2", "space_group": "I4/mmm", "property": "optical response and colour of a metal", "method": {"name": "r²SCAN", "program": "dft", "known_error": "In our tests on 21 metals, its reflectance near 633 nm missed the measured one by 4 percentage points in the median, but by 19 to 28 in copper, TiN and AuAl₂, and in an earlier test by 38 in VN."}, "notes": ["The spectrum is that of independent particles, without local fields or spin–orbit coupling. The free electrons' damping isn't calculated, but taken as 0.1 eV. The transitions between bands are smeared by 0.1 eV, and their lifetimes, which would smooth peaks and dips, are left out.", "A reflectance is a flat surface's at normal incidence, and the colour is that of its mirror reflection in daylight. They and ε are means over polarisations. The film is free-standing and has that mean ε, and the sunlight is AM1.5G. The sphere is far smaller than the wavelength, and a value for a range is a mean over photon energy.", "r²SCAN puts the filled d bands of Au too high, so any transitions from them begin too low, in a true metal by some tenths of an eV.", "The lowest plasmon is taken as the first energy at which ε₁ rises through zero with an ε₂ under 2, or under 5 if that zero is sharp."], "structure": {"cell": {"a": 3.993, "c": 15.794}, "sites": [["Ta", "2a", 0, 0, 0], ["Pd", "2b", 0, 0, 0.5], ["Pd", "8g", 0, 0.5, 0.1176], ["Au", "4e", 0, 0, 0.2543]], "relaxed_in": "r²SCAN", "starting_structure": "a calculated one from the Alexandria database"}, "values": {"unscreened_plasma_energy_of_free_electrons_eV": 3.85, "least_unscreened_plasma_energy_over_polarisations_eV": 3.67, "polarisation_of_plasmon_and_onset": "none, as they are those of the mean ε", "lowest_plasmon_eV": null, "interband_onset_eV": null, "reflectance_percent": {"450 nm": 60, "550 nm": 63, "633 nm": 65, "650 nm": 65}, "permittivity_at_633_nm": {"ε1": -1.9, "ε2": 40}, "interband_ε2": {"0.5 eV": 45, "0.75 eV": 30, "1 eV": 35, "1.25 eV": 34, "1.5 eV": 36, "2 eV": 38, "3 eV": 19, "5 eV": 6.2}, "plasmonic_quality_−ε1/ε2_at_633_nm": 0.05, "colour_CIELAB": {"L*": 84, "a*": -1, "b*": 3, "C*": 3}, "sunlight_absorbed_by_an_opaque_piece_percent": 39, "daylight_through_a_10_nm_film_percent": 13, "width_of_hyperbolic_range_eV": 0.0, "absorption_of_a_small_sphere_in_water_um2_per_um3": {"400 to 700 nm": 11, "700 to 1350 nm": 3.2}, "mean_interband_ε2_from_800_to_2500_nm": 34}, "ground_state": {"method": "r²SCAN", "program": "dft", "energy_above_hull_meV_per_atom": 0, "magnetic_order": "none"}, "notes_on_the_results": {"notes": ["The free electrons' plasma energy is 3.85 eV (3.9 across c and 3.7 along c). The mean ε₁ first rises through zero at 0.74 eV, but with an ε₂ of 34 that is too damped to count as a plasmon. The mean ε has no plasmon up to 24 eV.", "Up to 8 eV, the mean ε₂ of the transitions between bands has a local peak of 43 at 1.8 eV. It is already over 1 at 0.3 eV, the lowest energy that is looked at, so no onset is given.", "At 633 nm, depending on the polarisation, it reflects 66% across c and 63% along c, a contrast of 3 points.", "The absorption of a small sphere of it in water has no strong, clear peak between 0.5 and 5 eV, but rises to 86 μm² per μm³ by 5 eV. The sphere's plasmon needs ε₁ near −3.5 and a small ε₂.", "From 2.07 eV to 2.48 eV, ε₁ is negative for one polarisation and positive for another, and that is the widest of several such stretches. But to count as hyperbolic it has to be larger in size than ε₂ in both, and no such range is 0.05 eV wide. Within that stretch it comes nearest at 2.20 eV, where ε is −8.6 + 33i across c and 2.8 + 27i along c."]}, "run_times": {"this_property": ["r²SCAN single point with independent-particle optics (8 atoms, 512 k-points, 140 bands, k·p interpolation between the k-points): 97 s on 4 vCPUs (AMD EPYC)."]}}